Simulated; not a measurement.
{"formula": "Zr2NiGeSi", "space_group": "C2/m", "property": "relaxed structure and formation energy", "method": {"name": "r²SCAN", "program": "dft", "known_error": "On alloys and other crystals with few anions or none in our tests, it missed measured formation enthalpies by 0.05 eV per atom and volumes by 1.5% on average. Its competing phases and elements may have used any of our builds. Put on one zero, their energies agreed within 0.13 meV per atom in nine of ten, but about one magnetic run in fifty ended in another state."}, "notes": ["A learned potential took the relaxation's first steps, and DFT finished it. No distortion of lower symmetry was looked for, except any that an order of spins or orbitals brings, so the crystal may be unstable against one.", "The hull is built from a list of measured and predicted phases of these elements, in the same method. Most of those were relaxed by a learned potential and then loosely by DFT, which in a few left the potential's cell as it was.", "In our tests the cohesive energies of 22 transition metals missed by 0.4 eV per atom on average, and a compound carries its elements' errors in proportion.", "The states at the Fermi level are averaged over about 0.1 eV.", "A label such as Zr1 counts that element's sites, in the structure's order."], "structure": {"cell": {"a": 9.855, "b": 3.923, "c": 9.591, "beta": 117.42}, "sites": [["Zr", "4i", 0.0037, 0, 0.1784], ["Zr", "4i", 0.1881, 0, 0.6021], ["Ni", "4i", 0.2884, 0, 0.1593], ["Ge", "4i", 0.3487, 0, 0.9367], ["Si", "4i", 0.4791, 0, 0.6164]], "relaxed_in": "r²SCAN", "before_relaxation": {"source": "a calculated one, made by putting other elements into a structure from the Materials Project or the Crystallography Open Database and relaxing it with the learned potential PET-OMat", "space_group": "C2/m", "cell": {"a": 9.874, "b": 3.965, "c": 9.534, "beta": 117.15}, "sites": [["Zr", "4i", 0.0025, 0, 0.1782], ["Zr", "4i", 0.1887, 0, 0.6003], ["Ni", "4i", 0.2878, 0, 0.1598], ["Ge", "4i", 0.3493, 0, 0.9354], ["Si", "4i", 0.4789, 0, 0.6155]]}}, "values": {"formation_energy_eV_per_atom": -0.889, "energy_above_hull_meV_per_atom": 27, "cohesive_energy_eV_per_atom": 5.81, "band_gap_eV": 0.0, "states_at_fermi_level_per_eV_per_atom": 0.61, "unenhanced_sommerfeld_coefficient_mJ_per_K2_per_mol_of_atoms": 1.44, "density_g_per_cm3": 6.9, "volume_Å3_per_atom": 16.45, "magnetic_order": "none", "dimensions_of_bonding": 3, "is_polar": false, "nearest_neighbours_Å": {"Ni–Si": 2.31, "Ni–Ge": 2.32, "Zr–Si": 2.73}, "neighbours": {"Zr1": "2 Si at 2.73 Å, 4 Ni (2 at 2.83, 1 at 2.90 and 1 at 3.19 Å), 5 Ge (2 at 2.88, 2 at 2.94 and 1 at 3.12 Å) and 5 Zr at 3.39 to 3.61 Å", "Zr2": "5 Si (2 at 2.79, 1 at 2.81 and 2 at 2.89 Å), 1 Ge at 2.85 Å, 2 Ni at 2.94 Å and 7 Zr at 3.30 to 3.61 Å", "Ni": "1 Si at 2.31 Å, 3 Ge (2 at 2.32 and 1 at 2.47 Å) and 6 Zr at 2.83 to 3.19 Å", "Ge": "3 Ni (2 at 2.32 and 1 at 2.47 Å), 1 Ge at 2.65 Å and 6 Zr at 2.85 to 3.12 Å", "Si": "1 Ni at 2.31 Å, 1 Si at 2.45 Å and 7 Zr at 2.73 to 2.89 Å"}, "shortest_distances_of_other_pairs_Å": {"Ni–Ni": 3.41, "Ge–Si": 3.81}, "lowest_mixture_of_other_formulas": [{"formula": "Zr3Ni4Si4", "space_group": "Immm", "share_of_atoms": 0.55, "formation_energy_eV_per_atom": -0.913, "structure_is_from": "Alexandria"}, {"formula": "Zr5Ge4", "space_group": "P4_12_12", "share_of_atoms": 0.45, "formation_energy_eV_per_atom": -0.921, "structure_is_from": "the Materials Project"}], "energy_above_that_mixture_meV_per_atom": 27}, "notes_on_the_results": {"notes": ["The formation energy is relative to ω-Zr (lower in r²SCAN than its usual form), ferromagnetic fcc Ni, diamond Ge and diamond Si.", "Another structure of this formula, one built by analogy with a form of Lu₂NiGeSi, in space group C2/m too but with its atoms arranged differently, lies 27 meV per atom below the crystal. That structure has a formation energy of −0.917 eV per atom and 16.4 Å³ per atom, and is listed with 10 atoms in its primitive cell. On its own mesh of k-points, that structure's gap is zero in r²SCAN.", "No lower state came from starting with parallel or opposed spins."]}, "run_times": {"relaxation_and_ground_state": ["The learned potential PET-OMat, first guess at the structure, which DFT may not use (10 atoms): 10 s on 4 vCPUs (Intel Xeon).", "r²SCAN single point, 13 runs: from 14 s (10 atoms, 64 k-points, spin-polarised) to 2.3 min (20 atoms, 120 k-points, spin-polarised, light settings) on 4 vCPUs, summing to 9.4 min.", "r²SCAN relaxation (10 atoms, 240 k-points, 6 steps): 33 s on 4 vCPUs (Intel Xeon 6975P-C).", "r²SCAN single point with band energies (10 atoms, 288 k-points, bands at 432 k-points): 56 s on 4 vCPUs (Intel Xeon 6975P-C).", "Together these used 44 vCPU-minutes."]}}